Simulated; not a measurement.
{"material": "amorphous Sc₂O₃", "defect": "P in place of Sc", "method": "These results are calculated by density functional theory, in the hybrid HSE06 unless a key names another functional. The film is modelled by 6 periodic cells, with no surface, which were chosen from 11 for a low energy and a wide gap. First the learned potential PET-MAD-S 1.6 quenched them from the melt at about 300 K/ps, with springs to keep hot anions from pairing. r²SCAN then aged each by keeping whichever of over 100 local disturbances lowered it, and r²SCAN+rVV10 relaxed it to zero stress. Plain r²SCAN then relaxed its atoms once more. Each site is a random Sc atom of a cell. The film only relaxes about the defect, and isn't melted or annealed with it, so an impurity that was there during growth may be bonded otherwise. Our plane-wave PAW DFT code relaxed each charge at fixed volume and spin, first in r²SCAN (500 eV) from distorted starts and from the neighbouring charges' structures, and then in HSE06 (450 eV) from the best of those, at Γ. Spin–orbit coupling and zero-point motion are left out. Charged cells have Kumagai and Oba's correction, and vertical levels that of Gake et al., both in our own code, with the film's dielectric constants from perturbation theory in r²SCAN, at Γ in one to three of its cells.", "known_error": "In our tests, mostly on vacancies, H and main-group guests in oxides and nitrides, a site's thermodynamic level in HSE06 moved by 0.05 eV in VASP at the same structures (root mean square), by 0.2 in a cell four times as large, and by 0.2 with 60% more starts, which moved a mean of six sites by 0.1. Most hardly moved, and a few by 1 eV or more. Those starts moved HSE06's vertical levels by 0.4 eV, and formation energies in both HSE06 and r²SCAN by 0.2, apart from two sites in Si₃N₄. Where we compared them, HSE06's gaps of such cells lay from about 1.5 eV under measured ones (SiO₂ and AlN) to about 1 over (Nb₂O₅), so whether a level near an edge is in a real film's gap isn't settled.", "check_against_measurements": "In HSE06, eleven vertical levels in amorphous oxides were 0.9 eV from measured absorption, photoemission and detrapping energies (root mean square), which misses our bar of 0.6, though an absorption also has the attraction that these leave out. The error in a change was 1.2 eV, against 2.1 for predicting none. HSE06's thermodynamic levels in two silicate glasses failed against redox potentials in melts: under 80% of pairs were in order, and changes were worse than predicting none. A melt compensates each charge and these cells don't, and the errors follow the defect's charge, by about 1 eV for each unit.", "definitions": "A level is the Fermi level at which two relaxed charges are equal in energy, whatever barrier lies between them. A vertical level keeps the atoms of its first charge, and has no attraction between electron and hole. Each method's edges are its own highest filled and lowest empty levels of the same cell with nothing added. They can be tail states, and they and the film's own traps can lie on the miscoordinated atoms that a fast quench leaves. U is the level at which a charge gains an electron less that at which it loses one. It is given only at sites where every carrier is on or beside the defect, and the spin on the P changes in both steps with no bond between anions made or broken, so its mean needn't be the difference of the mean levels. A carrier counts as spread if under about half of it lies in a sphere of 15 atoms' volume. So small a cell can't hold a shallow, hydrogen-like state. A state with no unpaired electron is spin-restricted. Each method has its own state of each charge, which is the lowest that it found, except that one with a spread carrier has to be 0.7 eV lower to count, and one with a carrier trapped elsewhere 0.5 eV. Charges that weren't tried can be lower, as the film itself can trap further carriers. A bond is any contact within 0.45 Å of the covalent radii's sum that no third atom bridges at over 80°. Formation energies have the Fermi level at the method's own valence edge, and exchange atoms with black P and hcp Sc. They leave out what the glass itself gained, where undoing the defect shows a gain. If the P held all the change, its formal valence would be the charge plus 3. An atom's spin or share is that in its Voronoi cell.", "charges_tried": ["+2", "+1", "0", "−1"], "site": "1 of 6", "place_angstrom": [9.56, 6.1, 8.72], "bonds_of_the_Sc_that_was_there_in_r2scan": "O at 1.98, O at 2.01, O at 2.05, O at 2.09, O at 2.19, O at 2.36 Å", "the_host_cells_atoms_by_number_of_bonds_in_r2scan": {"O": {"3": 4, "4": 51, "5": 8}, "Sc": {"5": 5, "6": 28, "7": 9}}, "structure_before_relaxing_made_from_the_r2scan_host": {"lattice_angstrom": [[10.587, -0.174, -0.213], [-0.176, 10.63, -0.289], [-0.214, -0.291, 10.99]], "positions_angstrom": {"O1": [7.48, 3.01, 3.2], "O2": [3.32, 0.96, 7.5], "O3": [-0.55, 3.0, 2.89], "O4": [5.88, 6.0, 7.72], "O5": [9.11, 4.94, 4.16], "O6": [10.63, 7.21, -0.68], "O7": [1.96, 3.74, 3.18], "O8": [6.01, 0.62, 4.4], "O9": [0.87, 6.06, 4.44], "O10": [5.99, 0.37, 7.21], "O11": [0.23, 1.88, 7.98], "O12": [7.01, 1.21, 1.12], "O13": [8.42, 7.66, 8.18], "O14": [2.43, 4.16, 0.59], "O15": [3.97, 6.04, 3.98], "O16": [9.09, 2.67, 5.72], "O17": [1.48, 0.94, 2.59], "O18": [4.4, 0.67, 1.98], "O19": [3.49, 9.2, 10.51], "O20": [4.55, 3.31, 3.71], "O21": [0.5, -0.66, 5.64], "O22": [2.6, 6.56, 9.96], "O23": [5.33, 4.01, 9.64], "O24": [2.89, 8.97, 2.22], "O25": [9.31, 7.38, 5.75], "O26": [5.19, 6.77, 10.14], "O27": [-0.22, 4.79, 1.1], "O28": [3.44, 3.02, 5.84], "O29": [7.9, 5.2, 9.62], "O30": [2.44, 8.06, 5.37], "O31": [6.29, 8.31, 6.71], "O32": [7.9, 6.44, 2.11], "O33": [9.21, 9.9, 1.28], "O34": [9.3, -0.58, 9.27], "O35": [10.46, 4.31, 9.16], "O36": [2.51, 6.45, 1.64], "O37": [7.63, 8.29, 3.86], "O38": [5.74, 8.94, 1.67], "O39": [5.2, 6.13, 1.6], "O40": [1.0, 9.9, 7.99], "O41": [2.87, 3.74, 8.76], "O42": [10.04, 1.95, 0.08], "O43": [3.47, 8.77, 7.67], "O44": [2.17, 1.66, -0.06], "O45": [3.41, 0.31, 4.92], "O46": [8.41, 10.31, 6.4], "O47": [7.67, 4.02, 0.64], "O48": [0.85, 4.42, 6.59], "O49": [7.68, 2.36, 9.05], "O50": [4.76, 1.13, 10.14], "O51": [6.19, 9.74, 9.3], "O52": [3.43, 5.86, 6.79], "O53": [4.94, 3.3, 1.1], "O54": [5.1, 8.5, 4.46], "O55": [0.17, 8.19, 3.0], "O56": [0.59, 7.31, 7.88], "O57": [0.76, 9.56, 10.6], "O58": [7.57, 7.7, 10.86], "O59": [9.23, 0.4, 3.84], "O60": [1.06, 2.11, 5.28], "O61": [6.05, 3.31, 6.33], "O62": [6.46, 5.66, 4.92], "O63": [8.41, 4.9, 7.05], "Sc64": [0.43, 0.69, 9.72], "Sc65": [6.79, 9.69, 5.19], "Sc66": [2.12, 2.69, 7.25], "Sc67": [1.84, 8.38, 9.21], "Sc68": [9.62, 8.96, -0.51], "Sc69": [0.35, 4.0, 4.53], "Sc70": [4.34, 7.64, 6.19], "Sc71": [6.87, 6.0, 0.25], "Sc72": [2.42, 10.6, 0.84], "Sc73": [9.07, 3.46, 10.37], "Sc74": [7.63, 3.8, 5.05], "Sc75": [2.07, 7.37, 3.38], "Sc76": [7.68, 0.33, 8.44], "Sc77": [1.48, 6.38, 6.34], "Sc78": [4.59, -0.18, 8.61], "Sc79": [3.7, 4.7, 2.22], "Sc80": [9.48, 6.92, 3.88], "Sc81": [7.75, 8.57, 1.82], "Sc82": [3.38, 2.72, 10.42], "Sc83": [9.91, 3.48, 7.35], "Sc84": [4.92, 1.54, 5.99], "Sc85": [3.99, 7.6, 0.64], "Sc86": [2.63, 2.05, 4.07], "Sc87": [4.37, 9.93, 3.23], "Sc88": [5.88, 6.88, 3.39], "Sc89": [9.96, 0.89, 5.66], "Sc90": [6.76, 4.19, 8.17], "Sc91": [5.75, 2.14, 2.66], "Sc92": [8.86, 1.32, 2.06], "Sc93": [9.84, 8.84, 7.05], "Sc94": [1.0, 2.92, 1.47], "Sc95": [1.3, 5.83, 0.1], "Sc96": [4.56, 4.62, 5.35], "Sc97": [8.75, 4.43, 2.25], "Sc98": [5.46, 10.43, 0.2], "Sc99": [2.15, 9.95, 6.21], "Sc100": [6.19, 2.47, 10.73], "Sc101": [4.03, 5.48, 8.83], "Sc102": [7.51, 6.69, 6.39], "Sc103": [6.52, 7.75, 8.96], "Sc104": [0.09, 10.14, 3.21], "P105": [9.56, 6.1, 8.72]}}, "gap_in_hse06_ev": 5.59, "gap_in_r2scan_ev": 4.3, "levels": [{"charges": "+2/+1", "above_valence_edge_in_hse06_ev": 4.65, "below_conduction_edge_in_hse06_ev": 0.93, "above_valence_edge_in_r2scan_ev": 3.71}, {"charges": "+1/0", "above_valence_edge_in_hse06_ev": 2.81, "below_conduction_edge_in_hse06_ev": 2.78, "above_valence_edge_in_r2scan_ev": 2.03}, {"charges": "0/−1", "above_valence_edge_in_hse06_ev": 5.16, "below_conduction_edge_in_hse06_ev": 0.43, "above_valence_edge_in_r2scan_ev": 4.22, "notes_on_hse06": ["Here a carrier lies mainly on the film's atoms beyond the defect's first neighbours at charge −1, in a trap that the film has anyway or that the defect made."]}, {"charges": "+2/0", "above_valence_edge_in_hse06_ev": 3.73, "below_conduction_edge_in_hse06_ev": 1.86, "above_valence_edge_in_r2scan_ev": 2.87}], "vertical_levels": [{"from_charge": "+1", "to_charge": "+2", "above_valence_edge_in_hse06_ev": 1.68, "below_conduction_edge_in_hse06_ev": 3.91}, {"from_charge": "+1", "to_charge": "0", "above_valence_edge_in_hse06_ev": 5.11, "below_conduction_edge_in_hse06_ev": 0.48}, {"from_charge": "0", "to_charge": "+1", "above_valence_edge_in_hse06_ev": 1.05, "below_conduction_edge_in_hse06_ev": 4.54}], "u_by_charge_in_hse06_ev": {"+1": -1.85}, "gained_by_the_glass_itself_in_hse06_ev": 0.02, "states_in_hse06": [{"charge": "+2", "unpaired_electrons": 0, "lowest_of_the_charges_tried_at_fermi_levels": "below 3.73 eV", "formation_energy_in_r2scan_ev": -1.0, "correction_included_in_hse06_ev": 0.23, "bonds_of_the_added_P": "O at 1.53, O at 1.53, O at 1.54, O at 1.58 Å", "unpaired_electrons_tried_in_either_method": [0], "starts": {"HSE06": 1, "r²SCAN": 7}, "largest_force_ev_per_angstrom": 0.015, "relaxed_positions_of_atoms_that_moved_over_0.15_angstrom": {"O6": [10.22, 7.1, -0.55], "O11": [0.16, 2.11, 8.06], "O13": [8.66, 7.11, 8.36], "O16": [9.26, 2.8, 5.58], "O27": [-0.25, 4.71, 0.97], "O29": [7.88, 5.34, 9.85], "O31": [6.48, 8.27, 6.83], "O32": [7.59, 6.29, 1.91], "O33": [9.13, 9.97, 1.45], "O34": [9.37, -0.7, 9.2], "O35": [10.07, 4.88, 9.01], "O36": [2.35, 6.46, 1.66], "O37": [7.73, 8.19, 3.76], "O39": [4.97, 6.14, 1.64], "O40": [1.11, 10.07, 7.97], "O42": [10.16, 1.95, -0.18], "O47": [7.72, 3.83, 0.54], "O53": [5.01, 3.44, 1.03], "O54": [5.25, 8.5, 4.5], "O56": [0.83, 7.53, 7.79], "O58": [7.62, 8.01, 10.72], "O59": [9.08, 0.33, 4.13], "O63": [8.19, 4.7, 6.95], "Sc65": [7.02, 9.67, 5.07], "Sc67": [2.0, 8.49, 9.12], "Sc68": [9.64, 9.2, -0.37], "Sc71": [6.37, 5.54, 0.34], "Sc73": [9.06, 3.3, 10.29], "Sc79": [3.54, 4.72, 2.28], "Sc80": [9.57, 6.96, 4.0], "Sc81": [7.7, 8.41, 1.71], "Sc83": [9.92, 3.71, 7.24], "Sc89": [10.01, 0.94, 5.82], "Sc90": [6.63, 4.03, 8.04], "Sc91": [5.63, 2.2, 2.57], "Sc92": [8.55, 1.32, 2.49], "Sc93": [10.0, 8.81, 7.09], "Sc100": [6.23, 2.3, 10.66], "P105": [9.15, 6.09, 9.41]}}, {"charge": "+1", "unpaired_electrons": 1, "carriers": "on or beside the defect", "formation_energy_in_r2scan_ev": 2.71, "correction_included_in_hse06_ev": 0.02, "bonds_of_the_added_P": "O at 1.57, O at 1.59, O at 1.67, O at 1.83 Å", "atoms_with_most_spin": [{"atom": "P105", "spin": 0.49}, {"atom": "O35", "spin": 0.18, "from_the_added_atom_angstrom": 1.8, "bonds": "P at 1.83, Sc at 2.06, Sc at 2.10, Sc at 2.28 Å"}, {"atom": "O13", "spin": 0.13, "from_the_added_atom_angstrom": 1.7, "bonds": "P at 1.67, Sc at 2.16, Sc at 2.30, Sc at 2.37, Sc at 2.71 Å"}], "unpaired_electrons_tried_in_either_method": [1], "starts": {"HSE06": 1, "r²SCAN": 11}, "largest_force_ev_per_angstrom": 0.029, "relaxed_positions_of_atoms_that_moved_over_0.15_angstrom": {"O6": [10.33, 7.04, -0.81], "O11": [0.19, 2.03, 8.02], "O13": [8.55, 7.36, 8.36], "O16": [9.24, 2.76, 5.64], "O29": [8.05, 5.28, 9.58], "O31": [6.43, 8.29, 6.78], "O32": [7.76, 6.39, 2.07], "O35": [10.34, 4.52, 9.19], "O42": [10.16, 1.99, -0.14], "O56": [0.81, 7.52, 7.78], "O57": [0.76, 9.41, 10.62], "O59": [9.12, 0.33, 4.07], "O63": [8.22, 4.73, 6.93], "Sc65": [6.94, 9.68, 5.16], "Sc67": [1.97, 8.47, 9.13], "Sc83": [9.95, 3.69, 7.3], "Sc89": [10.02, 0.93, 5.82], "Sc92": [8.6, 1.32, 2.44], "P105": [9.33, 6.04, 9.03]}}, {"charge": "0", "unpaired_electrons": 0, "carriers": "on or beside the defect", "lowest_of_the_charges_tried_at_fermi_levels": "above 3.73 eV and below 5.16 eV", "formation_energy_in_r2scan_ev": 4.74, "bonds_of_the_added_P": "O at 1.59, O at 1.63, O at 1.63, Sc at 2.70 Å", "unpaired_electrons_tried_in_either_method": [0, 2], "starts": {"HSE06": 1, "r²SCAN": 19}, "largest_force_ev_per_angstrom": 0.022, "relaxed_positions_of_atoms_that_moved_over_0.15_angstrom": {"O6": [10.37, 6.98, -0.91], "O13": [8.52, 7.37, 8.33], "O16": [9.3, 2.85, 5.69], "O23": [5.46, 4.14, 9.73], "O29": [8.14, 5.21, 9.54], "O35": [10.68, 3.95, 9.38], "O40": [1.09, 10.08, 8.04], "O56": [0.83, 7.61, 7.69], "O57": [0.76, 9.39, 10.63], "O63": [8.19, 4.74, 6.89], "Sc67": [1.96, 8.47, 9.13], "Sc83": [9.99, 3.84, 7.46], "Sc89": [10.01, 1.01, 5.8], "Sc95": [1.29, 5.67, -0.01], "P105": [9.35, 6.06, 8.85]}}, {"charge": "−1", "unpaired_electrons": 1, "carriers": "some trapped elsewhere in the film", "lowest_of_the_charges_tried_at_fermi_levels": "above 5.16 eV", "formation_energy_in_r2scan_ev": 8.96, "correction_included_in_hse06_ev": 0.15, "bonds_of_the_added_P": "O at 1.59, O at 1.62, O at 1.63, Sc at 2.69 Å", "atoms_with_most_spin": [{"atom": "Sc83", "spin": 0.24, "from_the_added_atom_angstrom": 2.7, "bonds": "O at 2.01, O at 2.06, O at 2.08, O at 2.17, O at 2.29, P at 2.69 Å"}, {"atom": "Sc90", "spin": 0.23, "from_the_added_atom_angstrom": 3.3, "bonds": "O at 2.03, O at 2.12, O at 2.15, O at 2.16, O at 2.23, O at 2.31 Å"}, {"atom": "Sc73", "spin": 0.22, "from_the_added_atom_angstrom": 3.1, "bonds": "O at 2.00, O at 2.03, O at 2.12, O at 2.15, O at 2.28, O at 2.33 Å"}], "unpaired_electrons_tried_in_either_method": [1], "starts": {"HSE06": 3, "r²SCAN": 18}, "largest_force_ev_per_angstrom": 0.006, "relaxed_positions_of_atoms_that_moved_over_0.15_angstrom": {"O6": [10.37, 7.03, -0.92], "O13": [8.53, 7.41, 8.31], "O16": [9.31, 2.87, 5.67], "O23": [5.5, 4.15, 9.75], "O29": [8.1, 5.31, 9.59], "O35": [10.76, 4.01, 9.36], "O40": [1.08, 10.05, 8.04], "O41": [3.05, 3.71, 8.78], "O48": [1.01, 4.49, 6.59], "O49": [7.49, 2.18, 9.16], "O52": [3.57, 5.92, 6.77], "O56": [0.83, 7.58, 7.69], "O57": [0.76, 9.39, 10.63], "O59": [9.18, 0.44, 3.99], "O63": [8.2, 4.8, 6.82], "Sc67": [1.96, 8.46, 9.13], "Sc73": [9.12, 3.33, 10.27], "Sc83": [9.96, 3.9, 7.46], "Sc89": [10.01, 1.03, 5.84], "Sc90": [6.84, 4.04, 8.12], "Sc92": [8.74, 1.34, 2.25], "Sc95": [1.28, 5.67, -0.03], "P105": [9.33, 6.1, 8.87]}}]}